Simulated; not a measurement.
{"formula": "Yb", "space_group": "Fm-3m", "property": "sound speeds, the Debye temperature, and rough estimates of the thermal conductivity", "method": {"name": "Christoffel's equation for sound, starting from the crystal as relaxed in vdW-DF2", "program": "VASP 6.6.1", "run_in": "vdW-DF2", "by_quantity": ["Debye temperature, longitudinal speed of sound, transverse speed of sound: vdW-DF2, from the elastic constants"], "in_general": "The elastic constants, from strained cells in the ground state's own method, give the speeds and the Debye temperature. Cahill's model gives the conductivity of a glass, and Slack's formula a rough one for the crystal, with no scattering calculated and the anharmonicity guessed from Poisson's ratio. In our test on 51 measured crystals, with r²SCAN's elastic constants, Slack's was typically off by a factor of 2.6, either way. The ground state's own program gives the stresses. Our own scripts fit the elastic constants to them, and apply the published formulas."}, "structure": {"cell": {"a": 5.273}, "sites": [["Yb", "4a", 0, 0, 0]], "relaxed_in": "vdW-DF2", "starting_structure": "a measured one from the Crystallography Open Database"}, "values": {"longitudinal_sound_speed_of_a_polycrystal_in_km/s": 2.16, "shear_sound_speed_of_a_polycrystal_in_km/s": 1.23, "Debye_mean_of_the_sound_speeds_in_km/s": 1.28, "highest_sound_speed_in_any_direction_in_km/s": 2.6, "lowest_sound_speed_in_any_direction_in_km/s": 0.71, "acoustic_impedance_of_a_polycrystal_in_MRayl": 17.0, "Debye_temperature_from_the_elastic_constants_in_K": 115, "least_lattice_thermal_conductivity_at_300_K_by_Cahill's_model_in_W/(m_K)": 0.23, "lattice_thermal_conductivity_at_300_K_by_Slack's_formula_in_W/(m_K)": null}, "notes_on_the_results": {"notes": ["Sound, from the elastic constants by VASP's vdW-DF2: in a polycrystal 2.16 km/s lengthwise and 1.23 in shear, from a bulk modulus of 20.8 GPa, a shear modulus of 11.9 GPa and a density of 7.84 g/cm³. Its acoustic impedance is 17.0 MRayl.", "The three waves' speeds in km/s are 1.82, 1.75 and 1.75 along a. Over all directions they range from 0.71 to 2.60.", "Debye temperature: 115 K, from a mean speed of 1.28 km/s, which is over the single crystal's directions and weights the slowest waves most.", "Cahill's model gives 0.23 W/(m K) at 300 K for the conductivity that its lattice would have as a glass, which is roughly the least that it could have.", "In vdW-DF2 it is a metal, whose electrons carry and scatter heat, so Slack's estimate is left out."]}, "run_times": {"this_calculation": ["The learned potential PET-OMat, finite-difference Hessian to precondition DFT's relaxation, 2 runs (1 atom): 1 s each on 4 vCPUs (AMD EPYC).", "VASP, vdW-DF2 relaxation in a fixed cell for the elastic constants, 2 runs (1 atom, 22×22×22 k-mesh, 1 step): 2.9 to 3.1 min each on 16 vCPUs (AMD EPYC).", "Together these used 96 vCPU-minutes."]}}